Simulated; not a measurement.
{"formula": "CaGa2Se4", "space_group": "I422", "property": "point defect", "of": {"defect": "interstitial Ga"}, "method": {"name": "HSE06 supercell at one k-point, with the atoms held where r²SCAN+rVV10 left them after a search in PBEsol, and corrected for its size", "program": "VASP 6.6.1, with our DFT code for the band gap and the permittivities, and pydefect 0.10.1 for the correction"}, "notes": ["Charges from +3 to −1 were calculated, in a supercell of 56 atoms whose images lie 12.3 Å apart. There, at one mean-value k-point, away from Γ, VASP relaxed eight defect structures with PBEsol, and then, with r²SCAN+rVV10, the best at each charge that the defect held. A relaxation stops, often at its first step in the second functional, once it is predicted to gain under 4 meV more in the first or 8 meV in the second, and that gain is counted. One that runs out of steps may have up to 50 meV left. The size correction (after Kumagai and Oba) uses a static permittivity of 11.6 to 18.2 by axis.", "Only its likeliest places were calculated, so a lower one may have been missed. Only the nearest neighbours are listed, so longer bonds may be left out.", "The remaining notes are on the crystal's structure and ground state.", "The gap in r²SCAN+rVV10 is typically 20 to 30% too narrow, by our tests."], "caution": "Some of these results are doubtful; see the notes after them.", "values": {"host_band_gap_eV": 2.63, "stable_charges": [3, 1, 0], "further_charges_may_be_stable": true, "transition_levels": [{"charges": "+3/+1", "above_valence_band_eV": 0.24, "below_conduction_band_eV": 2.39}, {"charges": "+1/0", "above_valence_band_eV": 2.6, "below_conduction_band_eV": 0.02, "kind": "shallow donor"}]}, "structure": {"cell": {"a": 7.487, "c": 6.196}, "sites": [["Ca", "2a", 0, 0, 0], ["Ga", "4c", 0, 0.5, 0], ["Se", "8j", 0.1749, 0.6749, 0.25]], "relaxed_in": "r²SCAN+rVV10", "starting_structure": "a calculated one from the Alexandria database"}, "ground_state": {"method": "r²SCAN+rVV10", "program": "our DFT code", "energy_above_hull_meV_per_atom": 34, "magnetic_order": "none"}, "notes_on_the_results": {"notes": ["VASP then ran HSE06 on four of the defect's structures and on the perfect cell, with the atoms held. Those are the states that were stable in r²SCAN or might become so, and the hybrid hasn't tested any other charge. The valence-band top is the perfect cell's highest level, moved by r²SCAN's step from its k-point to the true top, and the gap of 2.6 eV is HSE06's by our DFT code.", "As the Fermi level rises through the gap, the defect's charge goes from +3 to +1, then 0. (+3/+1) lies 0.24 eV above the valence-band top and 2.39 eV below the conduction-band bottom. It takes more than one electron at once, but there the charge +2 lies 0.07 eV higher, so near that a negative U isn't shown. (+1/0) is shallow: no deeper state of its electron was found, and a hydrogen-like model with a calculated band mass of 0.33 free-electron masses binds it by roughly 0.024 eV. No negative state was found to be stable in the gap.", "Counting from the valence-band top, the study from r²SCAN+rVV10's energies, in the same gap, has (+3/+2) at 0.11 eV; (+2/+1) at 0.16 eV; (+1/0) shallow, about 0.024 eV from the conduction-band bottom by a hydrogen-like model.", "At a charge of +3, it has 4 Se at 2.43 to 2.57 Å. At a charge of +1, it has 8 Se at 3.11 to 3.19 Å, 2 Ca at 3.35 Å and 3 Ga at 3.75 to 3.79 Å.", "That near the valence-band top, and at so high a charge, (+3/+1) may not lie in the gap at all, given the error of the correction for the cell's size. No search was made for a distortion that traps its electron on the host's atoms, and one so light is taken to stay free.", "A shallow level's depth isn't the hybrid's own, since the model takes its mass and permittivity from the study in r²SCAN. HSE06 often makes so wide a gap too narrow, by a few tenths of an eV or, in the widest, by over 2 eV, so levels may lie further from one edge or both than is given, and one just inside the true gap may be missed.", "The remaining notes are on the crystal's structure and ground state.", "The crystal lies 34 meV per atom above another structure of this formula, a measured one (COD 1537523) in space group Fddd."], "on_the_method": {"known_error": "This sort of defect wasn't checked systematically, but donors' levels deeper than 0.1 eV were 0.3 eV from measured ones on average, and anion vacancies' 0.5 eV."}}, "run_times": {"this_property": ["Our DFT code, r²SCAN single point, 2 runs (7 atoms): 6 s (45 k-points) and 11 s (6×6×6 k-mesh) on 4 vCPUs (AMD EPYC).", "Our DFT code, r²SCAN single point with band energies, 4 runs (7 atoms): from 4 s (5×5×5 k-mesh, bands at 4 k-points) to 14 s (45 k-points, bands at 61 k-points) on 4 vCPUs (AMD EPYC), summing to 35 s.", "Our DFT code, HSE06 single point with band energies (7 atoms, 45 k-points, bands at 6 k-points): 69 s on 16 vCPUs (Intel Xeon).", "Our DFT code, r²SCAN DFPT Γ-point phonons, permittivity and Born charges with their ground state (7 atoms, 5×5×5 k-mesh, further k-points of its own for the field's response): 53 s on 16 vCPUs (Intel Xeon).", "pydefect, finite-size charge corrections, 14 runs: 2 to 4 s each on 4 vCPUs, summing to 40 s.", "Its runs, timed or not, include those on the perfect crystal, and the semilocal search for the defect's structures."]}}